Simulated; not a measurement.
{"formula": "Li7Ge2", "space_group": "Cmmm", "property": "Bader charges", "method": {"name": "r²SCAN, with Bader's analysis of the density", "program": "our DFT code", "known_error": "In our tests on over 100 crystals, our DFT code's and VASP's mean charges of an element differed by 0.01 e in the median, and by about 0.3 e at most, in perchlorates, where our DFT code's match a calculation with all the electrons."}, "notes": ["Sites are numbered by element in the order of the structure's list, and are given only where an element's atoms differ by 0.05 e or more.", "A Bader charge is not an oxidation state: in a salt it's usually smaller, and in an alloy it also counts how the atoms share the space.", "Our own script averages the atoms' charges, and gives any maximum of the density on a bond between two like atoms of a non-metal or metalloid to those atoms.", "Electrons between the atoms, as in an electride, count as an atom's unless the density has a maximum there.", "The remaining notes are on the crystal's structure and ground state.", "A real form can lie above another if it is made at high pressure or temperature. DFT can also misrank two forms, as r²SCAN puts rutile above anatase, and hcp Co above bcc."], "caution": "The crystal's structure or ground state is in some doubt; see the notes after the results.", "structure": {"cell": {"a": 9.16, "b": 13.179, "c": 4.477}, "sites": [["Li", "2a", 0, 0, 0], ["Li", "2c", 0.5, 0, 0.5], ["Li", "4g", 0.3399, 0, 0], ["Li", "4j", 0, 0.1722, 0.5], ["Li", "8p", 0.1831, 0.161, 0], ["Li", "8q", 0.1574, 0.3423, 0.5], ["Ge", "4h", 0.154, 0, 0.5], ["Ge", "4i", 0, 0.3204, 0]], "relaxed_in": "r²SCAN", "starting_structure": "a calculated one from the Materials Project"}, "values": {"mean_charges_e": {"Li": 0.84, "Ge": -2.93}, "charges_of_unlike_sites_e": {"Ge1": -2.51, "Ge2": -3.35}, "mean_basin_volumes_Å3": {"Li": 3.9, "Ge": 53.9}}, "ground_state": {"method": "r²SCAN", "program": "our DFT code", "energy_above_hull_meV_per_atom": 19, "magnetic_order": "none"}, "notes_on_the_results": {"notes": ["The remaining notes are on the crystal's structure and ground state.", "Another structure of this formula, one built by analogy with a form of Li₇Pb₂, in space group P-3m1, lies 9 meV per atom below the crystal."]}, "run_times": {"this_property": ["Our DFT code, r²SCAN single point with Bader charges (18 atoms, 324 k-points): 11 s on 16 vCPUs (AMD EPYC)."]}}